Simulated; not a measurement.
{"material": "amorphous SiO₂/largely crystalline HfO₂ with an oxide layer of 50% Al and 50% Ga", "family": "dipole layers between amorphous silica and largely crystalline hafnia", "design": {"dopant": "Ga", "codopant": "Al", "share": 50}, "added_cations_1e14_per_cm2": {"Al": 3.63, "Ga": 3.63}, "method": "Learned potentials made this structure. NEP89 quenched the two films, and PET-MAD relaxed them, and then, with every mass set to 25 u, melted the middle of the stack at 5000 K, held it at 3200 K for 4.5 ps, cooled it to 1400 K in 9 ps and then to 100 K, and relaxed it. r²SCAN at 500 eV (PAW, Γ point, dipole correction) then relaxed it for up to 12 steps, towards 0.12 eV/Å. Atoms tagged 0 stayed where the potentials put them, and those tagged 2 moved as one body. The undoped stacks' and crystalline oxides' values were calculated beforehand in the DFT code, with the same PAW files. A threshold shift is the vacuum step of a blank, which is the same stack with a layer of HfO₂, less this stack's.", "check_against_measurements": "This method missed its check: for six elements, differences between mean shifts were 0.32 V off, where 0.25 was allowed and predicting no change gives 0.44. That supports a large change's direction, and not its size. The other quantities are unchecked. Measured with Al alone, in other stacks: +40 mV for each 10¹⁴/cm² (Suarez-Segovia et al., IEEE Electron Device Letters), and +0.12 V for 0.56 nm of its oxide (Zheng et al., IEEE Transactions on Electron Devices, 2022). No measured shift was compared for Ga.", "limits": "There is no silicon channel, gate metal or fixed charge, and the layer was put at the interface by hand. The potentials have no explicit long-range electrostatics. PET-MAD's energies favour large dipoles more than r²SCAN's do, so it probably exaggerates differences between layers. The slab's free faces can set its gap. The melt's height is fixed by an assumed volume for each oxide, which the added thickness mostly repeats.", "note": "This is one small glass. Its step scatters from glass to glass by 0.6 to 1.2 V, depending on the layer, so only the mean of many is a prediction. A state's shares are as the DFT code divides it among the atoms, and another division would give other shares.", "zero_of_the_shifts": "The blank only adds HfO₂ to HfO₂, which should shift nothing, yet its vacuum step lies 0.26 ± 0.05 V from that of the stack with no layer, for an unknown cause. So the zero of these shifts is unsure by about that much, and those from the blank were mostly more negative than the measured ones.", "threshold_shift_of_all_cells_V": {"mean": 0.173, "standard_error": 0.076, "cells": 128, "mean_from_the_stack_with_no_layer": 0.437}, "r2SCAN": {"vacuum_step_hafnia_less_silica_eV": -2.47, "slab_gap_eV": 3.521, "highest_filled_state_shares": {"O": 0.95, "Si": 0.05, "Hf": 0.0, "Ga": 0.0, "Al": 0.0}, "lowest_empty_state_shares": {"O": 0.41, "Si": 0.0, "Hf": 0.58, "Ga": 0.01, "Al": 0.0}, "threshold_shift_V": 0.885, "largest_force_left_eV_per_angstrom": 0.117, "dopants": {"Al": {"effective_coordination_number": 3.81, "oxygen_bond_angstrom": 1.753, "share_of_its_oxygens_on_Si": 0.29, "share_of_its_oxygens_on_Hf": 0.5}, "Ga": {"effective_coordination_number": 3.9, "oxygen_bond_angstrom": 1.849, "share_of_its_oxygens_on_Si": 0.13, "share_of_its_oxygens_on_Hf": 0.73}}, "Si_O_Si_bridges": 46, "oxygens_on_one_Si": 5, "O_O_bonds": 0}, "structure_from_the_learned_potentials": {"cell_angstrom": [10.5, 10.5, 29.0], "elements": "O O Si O O O O Si O O O Si O O O Si O Si Si O O O O O O O Si O Si Si O O O Si O O Si O Si O Si O O O O Si O O Si O Si O O O O Si O O Si O O Si Si O O Si Si O Si Si O O O Hf O Hf O Hf Hf Hf Hf Hf O O O O O Hf O O O O O O O Hf O Hf O Hf O Hf O O Hf O Hf O Hf O O O Hf O O O O Hf O O O O O Hf O Hf Hf O O O Hf O Hf O O O O Hf O Hf O O O O O Ga Al O Al O O O O Al Ga Ga Al O O O Ga O O O", "tags": "01110110011110011111010011011001010100000110011000001100011110110000110111122212122222121112121122212221112212111122212212121121121111112222212111111111111111111111", "positions_angstrom": [[8.967, 6.445, 8.504], [10.453, 9.841, 13.36], [1.924, 2.688, 11.852], [4.976, 6.719, 10.13], [9.405, 0.626, 8.39], [8.616, 6.447, 12.733], [9.272, 4.912, 10.655], [9.169, 3.607, 6.635], [5.308, 5.463, 5.676], [7.222, 2.147, 13.119], [7.91, 8.99, 13.031], [7.597, 7.606, 12.238], [3.68, 8.021, 12.129], [7.286, 8.563, 8.267], [1.901, 3.538, 7.916], [0.418, 0.199, 11.89], [9.326, 0.114, 11.222], [2.019, 4.353, 9.303], [9.905, 10.308, 9.707], [3.045, 9.379, 10.029], [4.008, 9.13, 7.756], [3.613, 4.69, 9.444], [6.119, 5.39, 8.108], [0.86, 5.498, 9.177], [4.689, 10.458, 11.764], [5.037, 3.559, 13.524], [3.455, 10.267, 8.752], [2.006, 7.081, 17.497], [3.38, 9.492, 11.596], [6.698, 5.622, 6.557], [3.082, 10.198, 5.594], [0.912, 0.101, 10.271], [2.336, 0.606, 7.928], [9.008, 9.464, 14.104], [7.866, 4.524, 6.21], [0.752, 1.714, 12.407], [9.377, 0.523, 6.763], [7.292, 7.122, 6.201], [1.704, 3.716, 6.314], [3.676, 7.601, 5.461], [1.979, 0.696, 6.333], [2.078, 9.996, 12.472], [6.068, 7.192, 12.512], [3.804, 6.419, 7.64], [4.608, 0.813, 9.274], [3.686, 4.491, 13.528], [5.656, 2.474, 11.095], [8.884, 2.026, 6.31], [8.414, 7.812, 9.178], [9.402, 3.874, 8.22], [4.685, 5.792, 8.832], [0.396, 0.261, 6.185], [1.455, 3.569, 10.591], [2.409, 3.588, 13.096], [2.661, 4.949, 5.751], [9.754, 5.168, 9.125], [0.123, 4.007, 5.952], [9.417, 3.983, 13.216], [6.24, 3.18, 12.448], [3.977, 5.532, 12.319], [7.769, 7.702, 10.637], [7.172, 8.71, 6.633], [8.643, 4.904, 12.159], [3.14, 1.85, 11.227], [8.358, 9.813, 6.264], [4.127, 9.036, 6.14], [3.829, 6.07, 6.058], [2.122, 2.226, 5.757], [4.705, 6.835, 11.738], [4.6, 1.309, 10.833], [5.762, 9.239, 5.967], [9.728, 8.754, 9.283], [3.331, 5.173, 14.951], [7.372, 3.177, 17.826], [2.198, 1.94, 17.878], [3.874, 9.398, 22.005], [0.373, 5.516, 23.484], [2.122, 1.561, 23.108], [3.867, 8.378, 18.092], [7.37, 4.154, 22.015], [5.78, 5.892, 19.508], [2.123, 6.813, 23.113], [9.113, 5.564, 21.533], [7.375, 7.961, 23.539], [9.11, 0.313, 21.521], [0.372, 7.959, 23.535], [3.947, 9.643, 19.912], [0.372, 4.15, 22.01], [7.234, 9.706, 19.838], [0.536, 10.062, 16.221], [0.19, 2.73, 15.926], [5.625, 8.283, 21.724], [7.278, 1.714, 19.286], [2.121, 5.563, 21.529], [9.112, 4.254, 17.992], [0.357, 8.541, 18.027], [7.37, 2.708, 23.537], [7.372, 9.399, 22.005], [9.119, 3.037, 21.721], [0.424, 3.132, 18.058], [9.121, 8.283, 21.721], [0.371, 9.398, 22.006], [7.367, 0.266, 23.479], [0.417, 4.451, 19.818], [9.188, 5.738, 19.386], [0.345, 9.692, 19.798], [9.118, 1.563, 23.107], [5.62, 3.037, 21.723], [2.116, 0.55, 19.43], [5.624, 5.565, 21.531], [0.337, 1.71, 19.56], [7.572, 6.911, 19.877], [1.784, 9.684, 14.616], [5.07, 10.02, 17.693], [3.874, 0.264, 23.478], [2.124, 3.034, 21.718], [0.372, 2.707, 23.53], [9.058, 0.549, 19.403], [5.619, 0.314, 21.519], [3.873, 7.958, 23.535], [7.264, 4.395, 19.755], [2.122, 8.284, 21.721], [0.384, 7.007, 19.479], [5.624, 6.812, 23.117], [6.026, 7.513, 18.064], [3.773, 3.187, 18.272], [5.62, 1.559, 23.108], [3.25, 0.18, 15.388], [3.938, 4.432, 19.846], [0.364, 0.266, 23.478], [5.544, 0.552, 19.39], [9.225, 8.343, 15.21], [2.076, 5.839, 19.336], [9.008, 9.554, 18.044], [4.279, 7.209, 16.38], [9.174, 1.698, 17.684], [7.369, 5.517, 23.495], [9.121, 6.814, 23.117], [3.869, 2.706, 23.537], [3.872, 4.15, 22.012], [2.119, 0.311, 21.525], [2.131, 4.44, 17.868], [3.872, 5.516, 23.487], [3.867, 6.905, 19.459], [3.889, 1.729, 19.701], [7.67, 8.297, 18.59], [5.809, 6.38, 16.608], [2.001, 7.833, 14.856], [8.841, 6.769, 15.874], [6.219, 0.567, 15.254], [7.066, 4.49, 11.978], [7.853, 3.028, 15.79], [5.667, 4.853, 17.671], [2.716, 6.584, 15.803], [9.966, 1.024, 16.114], [9.533, 3.947, 15.023], [7.373, 1.652, 14.717], [8.758, 0.476, 14.805], [5.35, 2.145, 17.51], [10.019, 5.537, 15.656], [4.785, 0.602, 16.189], [7.188, 6.33, 15.672], [2.192, 9.537, 18.089], [9.062, 7.111, 17.706]]}, "structure_after_r2SCAN": {"cell_angstrom": [10.5, 10.5, 29.0], "elements": "O O Si O O O O Si O O O Si O O O Si O Si Si O O O O O O O Si O Si Si O O O Si O O Si O Si O Si O O O O Si O O Si O Si O O O O Si O O Si O O Si Si O O Si Si O Si Si O O O Hf O Hf O Hf Hf Hf Hf Hf O O O O O Hf O O O O O O O Hf O Hf O Hf O Hf O O Hf O Hf O Hf O O O Hf O O O O Hf O O O O O Hf O Hf Hf O O O Hf O Hf O O O O Hf O Hf O O O O O Ga Al O Al O O O O Al Ga Ga Al O O O Ga O O O", "tags": "01110110011110011111010011011001010100000110011000001100011110110000110111122212122222121112121122212221112212111122212212121121121111112222212111111111111111111111", "positions_angstrom": [[8.967, 6.445, 8.504], [10.607, 9.616, 13.184], [1.954, 2.646, 11.825], [5.012, 6.692, 10.146], [9.405, 0.626, 8.39], [8.696, 6.364, 12.73], [9.286, 4.873, 10.635], [9.169, 3.607, 6.635], [5.308, 5.463, 5.676], [7.282, 2.0, 12.967], [8.0, 8.894, 12.98], [7.654, 7.501, 12.223], [3.806, 8.011, 12.146], [7.286, 8.563, 8.267], [1.901, 3.538, 7.916], [0.485, 0.147, 11.836], [9.373, 0.167, 11.214], [2.016, 4.351, 9.297], [9.909, 10.315, 9.699], [3.105, 9.348, 10.029], [4.008, 9.13, 7.756], [3.605, 4.703, 9.457], [6.119, 5.39, 8.108], [0.86, 5.498, 9.177], [4.805, 10.455, 11.728], [5.096, 3.403, 13.446], [3.455, 10.267, 8.752], [2.245, 6.876, 17.331], [3.513, 9.469, 11.568], [6.698, 5.622, 6.557], [3.082, 10.198, 5.594], [0.949, 0.026, 10.233], [2.336, 0.606, 7.928], [9.176, 9.328, 13.971], [7.866, 4.524, 6.21], [0.82, 1.64, 12.407], [9.377, 0.523, 6.763], [7.292, 7.122, 6.201], [1.704, 3.716, 6.314], [3.676, 7.601, 5.461], [1.979, 0.696, 6.333], [2.231, 9.999, 12.432], [6.139, 7.084, 12.551], [3.804, 6.419, 7.64], [4.608, 0.813, 9.274], [3.772, 4.359, 13.476], [5.71, 2.483, 10.993], [8.884, 2.026, 6.31], [8.414, 7.812, 9.178], [9.402, 3.874, 8.22], [4.685, 5.792, 8.832], [0.396, 0.261, 6.185], [1.467, 3.523, 10.573], [2.437, 3.546, 13.07], [2.661, 4.949, 5.751], [9.754, 5.168, 9.125], [0.123, 4.007, 5.952], [9.526, 3.857, 13.105], [6.313, 3.091, 12.373], [4.039, 5.484, 12.346], [7.77, 7.618, 10.629], [7.172, 8.71, 6.633], [8.708, 4.827, 12.135], [3.198, 1.829, 11.236], [8.358, 9.813, 6.264], [4.127, 9.036, 6.14], [3.829, 6.07, 6.058], [2.122, 2.226, 5.757], [4.774, 6.779, 11.753], [4.651, 1.307, 10.807], [5.762, 9.239, 5.967], [9.713, 8.755, 9.32], [3.499, 4.944, 14.953], [7.645, 2.95, 17.646], [2.466, 1.74, 17.654], [4.123, 9.196, 21.774], [0.621, 5.315, 23.254], [2.37, 1.36, 22.877], [4.114, 8.185, 17.876], [7.618, 3.952, 21.784], [6.008, 5.692, 19.274], [2.371, 6.612, 22.882], [9.361, 5.362, 21.302], [7.623, 7.76, 23.309], [9.359, 0.111, 21.291], [0.621, 7.758, 23.304], [4.19, 9.451, 19.688], [0.62, 3.949, 21.779], [7.472, 9.484, 19.617], [0.759, 9.94, 16.045], [0.433, 2.599, 15.758], [5.874, 8.082, 21.493], [7.541, 1.502, 19.119], [2.37, 5.361, 21.298], [9.378, 4.064, 17.781], [0.591, 8.339, 17.825], [7.618, 2.507, 23.306], [7.62, 9.198, 21.774], [9.367, 2.836, 21.49], [0.699, 2.943, 17.86], [9.37, 8.082, 21.49], [0.62, 9.197, 21.775], [7.615, 0.065, 23.248], [0.663, 4.252, 19.611], [9.431, 5.547, 19.162], [0.597, 9.49, 19.577], [9.366, 1.361, 22.876], [5.869, 2.835, 21.492], [2.378, 0.354, 19.194], [5.872, 5.364, 21.3], [0.59, 1.5, 19.328], [7.802, 6.703, 19.667], [1.984, 9.492, 14.46], [5.334, 9.803, 17.497], [4.122, 0.062, 23.247], [2.372, 2.832, 21.487], [0.621, 2.505, 23.299], [9.309, 0.336, 19.18], [5.868, 0.112, 21.288], [4.121, 7.756, 23.304], [7.5, 4.185, 19.511], [2.371, 8.082, 21.49], [0.62, 6.808, 19.274], [5.872, 6.611, 22.887], [6.26, 7.299, 17.842], [4.044, 2.996, 18.043], [5.869, 1.358, 22.877], [3.521, -0.113, 15.226], [4.192, 4.229, 19.629], [0.613, 0.064, 23.247], [5.798, 0.363, 19.168], [9.401, 8.224, 15.092], [2.322, 5.644, 19.131], [9.25, 9.344, 17.844], [4.501, 7.061, 16.146], [9.389, 1.51, 17.482], [7.618, 5.315, 23.264], [9.37, 6.612, 22.886], [4.118, 2.504, 23.306], [4.121, 3.948, 21.781], [2.368, 0.109, 21.294], [2.378, 4.242, 17.683], [4.121, 5.314, 23.256], [4.114, 6.711, 19.25], [4.147, 1.539, 19.478], [7.902, 8.084, 18.365], [6.01, 6.179, 16.368], [2.138, 7.639, 14.73], [9.065, 6.606, 15.667], [6.562, 0.348, 15.168], [7.126, 4.434, 12.012], [8.098, 2.867, 15.608], [5.846, 4.666, 17.445], [2.901, 6.414, 15.663], [10.203, 0.9, 15.907], [9.762, 3.826, 14.89], [7.599, 1.503, 14.532], [9.015, 0.379, 14.591], [5.641, 1.933, 17.335], [10.297, 5.425, 15.457], [5.055, 0.349, 15.977], [7.43, 6.105, 15.49], [2.43, 9.33, 17.871], [9.286, 6.909, 17.504]]}, "run_times": ["melt and quench of 2 cells with the learned potential PET-MAD, 64 runs (164 atoms): 2,013 to 5,082 s each on 4 vCPUs (AMD EPYC, Intel Xeon).", "r²SCAN relaxation, 128 runs (164 atoms): 107 to 628 s each on 16 vCPUs (AMD EPYC, Intel Xeon).", "HSE06 single point, 4 runs (164 atoms): 346 to 918 s each on 16 vCPUs (AMD EPYC, Intel Xeon)."]}